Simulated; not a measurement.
{"formula": "Hf6CoGa2", "space_group": "P-62m", "property": "surface energy and work function", "of": {"face": "(1 0 -1 0)", "termination": "Hf, with Ga at 0.45 Å beneath it as cut"}, "method": {"name": "r²SCAN on a slab", "program": "dft", "known_error": "In our r²SCAN tests on four faces of Fe and Ni, work functions were 0.25 to 1.0 eV too low, and Fe's mean surface energy matched measurement; other magnets' are untested."}, "notes": ["The slab was started in the crystal's magnetic order, and no other was tried at the face.", "The surface stress is rough: in our test on one face of a metal, it went from 0.8 to 1.9 N/m with the mesh and the thickness.", "The cut breaks 23.4 Hf–Ga (2.88 to 2.96 Å) and 15.6 Hf–Hf (3.17 Å) bonds per nm², for the two new faces together.", "The slab is bare and stoichiometric. A learned potential (PET-OMat) chose its cut and starting positions, from which r²SCAN relaxed it. A reconstruction may have been missed, and no other thickness was tried.", "The values leave out spin–orbit coupling.", "The remaining notes are on the crystal's structure and ground state.", "r²SCAN puts the magnetic metals Cr, Fe and Co too low in energy beside many of their compounds, so one that has been made can seem unstable, most of all where that element is among its competing phases."], "caution": "The crystal's structure or ground state is in some doubt; see the notes after the results.", "structure": {"cell": {"a": 7.724, "c": 3.323}, "sites": [["Hf", "3f", 0.4011, 0, 0], ["Hf", "3g", 0.7514, 0, 0.5], ["Co", "1a", 0, 0, 0], ["Ga", "2d", "1/3", "2/3", 0.5]], "relaxed_in": "r²SCAN", "starting_structure": "a calculated one from the Materials Project", "slab": {"atoms": 18, "thickness_A": 13.4, "surface_cell": {"a": 3.32, "b": 7.72, "gamma": 90.0}}}, "values": {"surface_energy_J_per_m2": 1.95, "work_function_eV": 4.06, "tensile_surface_stress_averaged_over_directions_N_per_m": 1.9, "outer_atoms_move_out_from_slab_middle_A": {"Hf": -0.09}}, "ground_state": {"method": "r²SCAN", "program": "dft", "energy_above_hull_meV_per_atom": 11, "magnetic_order": "ferromagnetic", "kind_of_order_is_decided_in_this_method": false}, "notes_on_the_results": {"notes": ["The remaining notes are on the crystal's structure and ground state.", "The magnetic order is undecided, since the lowest states are too close to rank with confidence. DFT often gives a metal weak moments that the real one lacks, so this one's may not be real.", "The moments vanish in a run with spin–orbit coupling, so the magnetic order that is given may exist only without it."]}, "run_times": {"this_property": ["The learned potential PET-OMat, first guess at the structure, which DFT may not use (9 atoms): 8 s on 4 vCPUs (Intel Xeon).", "The learned potential PET-OMat, screening and relaxations of candidate slabs, 3 runs (at most 96 atoms): from 29 s (1 face) to 2.5 min (8 faces) on 16 vCPUs, summing to 3.6 min.", "r²SCAN relaxation in a fixed cell (27 atoms, 33 k-points, spin-polarised, cell with vacuum, 7 steps): 12 s on one H100 GPU.", "r²SCAN relaxation in a fixed cell, 2 runs (spin-polarised, cell with vacuum): 1.8 min (18 atoms, 55 k-points, 5 steps) and 2.3 min (36 atoms, 25 k-points, 6 steps) on 16 vCPUs (AMD EPYC).", "r²SCAN single point (27 atoms, 85 k-points, spin-polarised, cell with vacuum): 14 min on 4 vCPUs (AMD EPYC 9R45).", "r²SCAN single point, 7 runs (spin-polarised): from 55 s (9 atoms, 980 k-points) to 3.8 min (9 atoms, 1,445 k-points) on 16 vCPUs (AMD EPYC), summing to 15 min.", "r²SCAN single point (9 atoms, 1,445 k-points, spin-polarised): 12 s on one H100 GPU.", "Together these used 6.9 vCPU-hours and 24 s of an H100.", "These runs were for 3 cuts of its faces together."]}}